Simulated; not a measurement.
{"formula": "BaZnF4", "space_group": "I4/mcm", "property": "band gap", "method": {"name": "HSE06, without phonons or spin–orbit coupling, but for the values that name the coupling", "program": "dft"}, "caution": "The crystal's structure or ground state is in some doubt; see the notes after the results.", "values": {"band_gap_eV": 6.78, "gap_type": "direct", "valence_top_at": "Γ", "conduction_bottom_at": "Γ", "least_direct_gap_eV": 6.78, "band_gap_with_spin_orbit_eV": 6.75}, "structure": {"cell": {"a": 5.925, "c": 11.26}, "sites": [["Ba", "4a", 0, 0, 0.25], ["Zn", "4d", 0, 0.5, 0], ["F", "16l", 0.168, 0.668, 0.1187]], "relaxed_in": "r²SCAN", "starting_structure": "a calculated one from the Open Quantum Materials Database"}, "ground_state": {"method": "r²SCAN", "program": "dft", "energy_above_hull_meV_per_atom": 104, "band_gap_eV": 5.1, "magnetic_order": "none"}, "notes_on_the_results": {"notes": ["The gap with spin–orbit coupling is HSE06's, less the 0.03 eV that the coupling takes from the gap in r²SCAN on this structure.", "The remaining notes are on the crystal's structure and ground state.", "Another structure of this formula, a measured one (COD 2104455) in space group Cmc2_1, lies 102 meV per atom below the crystal."], "on_the_method": {"known_error": "In our tests on 19 halides to which it gave over 6 eV, HSE06 was 2 eV narrower than the measured gap on average."}}, "run_times": {"this_property": ["HSE06 single point with band energies (12 atoms, 32 k-points, bands at 2 k-points): 12 s on 16 vCPUs (Intel Xeon).", "r²SCAN+SOC single point with band energies (12 atoms, 75 k-points, with a search for the band edges over many further k-points): 11 s on 16 vCPUs (Intel Xeon).", "Together these used 6.1 vCPU-minutes.", "Of these, the runs added for a study of the band edges with spin–orbit coupling (methods run: r²SCAN+SOC) used 2.9 vCPU-minutes.", "A calculation may also rest on runs that weren't added for it."]}}